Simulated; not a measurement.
{"formula": "BaMnBr5", "space_group": "C2/c", "property": "relaxed structure and formation energy", "method": {"name": "r²SCAN+U+rVV10 (U = 1.7 eV on Mn)", "program": "dft", "known_error": "On oxides and halides with a U in our tests, it missed measured formation enthalpies by 0.03 eV per atom and volumes by 2% on average. Its competing phases and elements may have used any of our builds. Put on one zero, their energies agreed within 0.13 meV per atom in nine of ten, but about one magnetic run in fifty ended in another state."}, "notes": ["A learned potential took the relaxation's first steps, and DFT finished it. No distortion of lower symmetry was looked for, except any that an order of spins or orbitals brings, so the crystal may be unstable against one.", "The hull is built from a list of measured and predicted phases of these elements, in the same method. Most of those were relaxed by a learned potential and then loosely by DFT, which in a few left the potential's cell as it was.", "The energies of the metals with a U, and of O₂, F₂ and Cl₂, each have a shift that is fitted to measured formation enthalpies.", "A label such as Br1 counts that element's sites, in the structure's order.", "The formation energy is relative to bcc Ba, Mn's fitted energy and solid Br₂.", "Our list of phases has no other structure of this formula, so none was compared.", "Its gap is called direct or indirect in the zone of the magnetic cell, which is twice as large as the crystal's primitive cell and folds its bands.", "In our tests on five chlorides and bromides, the gap in r²SCAN with a U was up to 1.5 eV too narrow.", "r²SCAN+U+rVV10 can choose the wrong magnetic order, or give one to a crystal that really has none."], "caution": "Some of these results are doubtful; see the notes after them.", "structure": {"cell": {"a": 11.544, "b": 6.795, "c": 11.712, "beta": 116.26}, "sites": [["Ba", "4e", 0, 0.4696, 0.25], ["Mn", "4a", 0, 0, 0], ["Br", "4e", 0, 0.9623, 0.25], ["Br", "8f", 0.1246, 0.3071, 0.5468], ["Br", "8f", 0.198, 0.1893, 0.1177]], "relaxed_in": "r²SCAN+U+rVV10 (U = 1.7 eV on Mn)", "before_relaxation": {"source": "a calculated one from the Alexandria database", "space_group": "C2/c", "cell": {"a": 12.028, "b": 6.902, "c": 11.824, "beta": 116.43}, "sites": [["Ba", "4e", 0, 0.4782, 0.25], ["Mn", "4a", 0, 0, 0], ["Br", "4e", 0, 0.9596, 0.25], ["Br", "8f", 0.1194, 0.3013, 0.5434], ["Br", "8f", 0.1906, 0.1833, 0.1131]]}}, "values": {"formation_energy_eV_per_atom": -1.558, "energy_above_hull_meV_per_atom": 77, "band_gap_eV": 0.66, "gap_is_direct": false, "least_direct_gap_eV": 0.78, "density_g_per_cm3": 4.77, "volume_Å3_per_atom": 29.43, "magnetic_order": "antiferromagnetic", "kind_of_order_is_decided_in_this_method": true, "net_moment_μB_per_formula_unit": 0.0, "dimensions_of_bonding": 3, "is_polar": false, "nearest_neighbours_Å": {"Mn–Br": 2.45, "Ba–Br": 3.31}, "neighbours": {"Ba": "10 Br at 3.31 to 3.79 Å [2 more Br at 4.34 Å]", "Mn": "6 Br (4 at 2.45 and 2 at 2.94 Å) [MnBr₆ octahedron, uneven bonds, angles 84 to 96°]", "Br1": "2 Mn at 2.94 Å (170° apart) and 2 Ba at 3.35 and 3.45 Å", "Br2": "1 Mn at 2.45 Å and 2 Ba at 3.31 and 3.61 Å", "Br3": "1 Mn at 2.45 Å and 2 Ba at 3.46 and 3.79 Å"}, "lowest_mixture_of_other_formulas": [{"formula": "BaBr2", "space_group": "Pnma", "share_of_atoms": 0.429, "formation_energy_eV_per_atom": -2.556, "structure_is_from": "the Materials Project"}, {"formula": "MnBr2", "space_group": "P-3m1", "share_of_atoms": 0.429, "formation_energy_eV_per_atom": -1.26}, {"formula": "Br2", "share_of_atoms": 0.143}], "energy_above_that_mixture_meV_per_atom": 77}, "notes_on_the_results": {"notes": ["Through its 10 Br, Ba shares faces with 2 Mn, edges with 2 Ba and 2 Mn, and corners with 6 Ba and 2 Mn. Through its 6 Br, Mn shares faces with 2 Ba, edges with 2 Ba, and corners with 2 Ba and 2 Mn (Mn–Br–Mn 170°).", "Occupations of the d shells' natural orbitals, out of 1 for each spin, with U = 1.7 eV on Mn: Mn, majority 1.00 × 3, 0.99, 0.73 and minority 0.25, 0.11, 0.06, 0.05, 0.04.", "The electrons with a U may settle in several states, and this is the lowest that a search found in this cell."]}, "run_times": {"relaxation_and_ground_state": ["The learned potential PET-OMat, first guess at the structure, which DFT may not use (14 atoms): 7 s on 4 vCPUs (AMD EPYC).", "r²SCAN+U+rVV10 single point, 2 runs (14 atoms, 24 k-points, spin-polarised): 29 to 30 s each on 4 vCPUs (Intel Xeon).", "r²SCAN+U+rVV10 single point, 14 runs (spin-polarised): from 6 s (14 atoms, 30 k-points, light settings) to 32 s (28 atoms, 16 k-points, light settings) on 16 vCPUs, summing to 3.8 min.", "r²SCAN+U+rVV10 search for the lowest filling of the orbitals (14 atoms, 9 k-points, spin-polarised, light settings): 98 s on 4 vCPUs (Intel Xeon).", "r²SCAN+U+rVV10 search for the lowest filling of the orbitals (28 atoms, 9 k-points, spin-polarised, light settings): 28 s on 16 vCPUs (Intel Xeon).", "r²SCAN+U+rVV10 relaxation (14 atoms, 60 k-points, spin-polarised, 6 steps): 13 s on 16 vCPUs (AMD EPYC).", "r²SCAN+U+rVV10 single point with band energies, 3 runs (28 atoms, 54 k-points, spin-polarised): from 23 s (bands at 26 k-points) to 1.9 min (bands at 69 k-points) on 16 vCPUs, summing to 2.9 min.", "Together these used 2.2 vCPU-hours."]}}